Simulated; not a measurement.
{"formula": "HgC4N2H4Br2", "space_group": "C2/m", "property": "dielectric response", "method": {"name": "r²SCAN perturbation theory for the field, and r²SCAN+rVV10 finite displacements for the vibrations, at 0 K", "program": "dft"}, "notes": ["Harmonic stretches of bonds to H lie several per cent above the real ones.", "Any group that turns in the real crystal, and would add to the static permittivity, is held here in one orientation.", "The indices and the reflectance, at normal incidence, hold well below the gap and above the vibrations, and the polarisability is by Clausius and Mossotti's relation. A single permittivity is a mean over directions, and the single index and the reflectance follow from the mean electronic permittivity. The principal indices are listed lowest first, and the birefringence is their spread.", "Tensors have x along a and y in the plane of a and b, and a Born tensor is that of the atom at its site's listed position, with a row for each direction of the field.", "The listed frequencies are harmonic, at Γ and transverse, with each degenerate set given once. Stability away from Γ wasn't calculated.", "The values leave out spin–orbit coupling.", "The remaining notes are on the crystal's structure and ground state.", "The gap in r²SCAN+rVV10 is typically 20 to 30% too narrow, by our tests."], "caution": "The crystal's structure or ground state is in some doubt; see the notes after the results.", "values": {"static_permittivity": 6.53, "electronic_permittivity": 3.71, "ionic_permittivity": 2.83, "refractive_index": 1.93, "principal_refractive_indices": [1.879, 1.902, 1.993], "birefringence": 0.114, "reflectance_below_the_gap": 0.1, "electronic_polarisability_Å3_per_formula_unit": 20.7, "static_permittivity_tensor": [[5.29, 0, -0.63], [0, 6.19, 0], [-0.63, 0, 8.12]], "electronic_permittivity_tensor": [[3.96, 0, -0.07], [0, 3.62, 0], [-0.07, 0, 3.54]], "born_charges_e": [{"site": "Hg", "mean": 2.68, "tensor": [[2.23, 0, -0.01], [0, 2.7, 0], [-0.03, 0, 3.12]]}, {"site": "C", "mean": 0.02, "tensor": [[0.01, -0.88, 0.09], [0.29, -0.06, -0.12], [0.03, 0.1, 0.13]]}, {"site": "N", "mean": -0.49, "tensor": [[-0.04, 0, -0.15], [0, -0.87, 0], [-0.03, 0, -0.56]]}, {"site": "H", "mean": 0.17, "tensor": [[0.14, 0.14, -0.01], [-0.01, 0.2, 0.03], [-0.03, 0.05, 0.18]]}, {"site": "Br", "mean": -1.25, "tensor": [[-1.38, 0, 0], [0, -0.76, 0], [0.02, 0, -1.61]]}], "infrared_active_frequencies_cm-1": [57, 70, 102, 114, 137, 172, 354, 439, 810, 998, 1049, 1104, 1145, 1266, 1436, 1502, 3170, 3178], "permittivity_that_each_adds": [0.88, 0.77, 0.27, 0.35, 0.39, 0.07, 0.0, 0.04, 0.01, 0.0, 0.01, 0.0, 0.01, 0.0, 0.01, 0.0, 0.0, 0.0], "other_optical_frequencies_cm-1": [45, 66, 90, 130, 133, 178, 647, 710, 764, 930, 994, 1048, 1232, 1356, 1568, 1615, 3169, 3180], "highest_polar_longitudinal_frequency_cm-1": 3178}, "structure": {"cell": {"a": 12.265, "b": 7.67, "c": 3.905, "beta": 94.79}, "sites": [["Hg", "2a", 0, 0, 0], ["C", "8j", 0.0881, 0.4094, 0.9233], ["N", "4g", 0, 0.3207, 0], ["H", "8j", 0.159, 0.3357, 0.859], ["Br", "4i", 0.1637, 0, 0.5308]], "relaxed_in": "r²SCAN+rVV10", "starting_structure": "a measured one from the Crystallography Open Database"}, "ground_state": {"method": "r²SCAN+rVV10", "program": "dft", "energy_above_hull_meV_per_atom": 249, "magnetic_order": "none"}, "notes_on_the_results": {"notes": ["Light that passes straight through the layers has indices of 1.886 and 1.902, which differ by 0.016.", "For a field straight across the layers the static permittivity is 5.21. Of the 2.83 that the ions add to the mean permittivity, 0.88 comes from the vibration at 57 cm⁻¹ (kinetic energy 40% Hg, 34% C and 18% N), 0.77 from that at 70 cm⁻¹ (58% Br and 42% Hg) and 0.39 from that at 137 cm⁻¹ (63% Br and 30% Hg). The polar vibrations' mean frequency, weighted by what each adds and taken over inverse squares, is 75 cm⁻¹.", "The lowest optical vibration's kinetic energy is 95% Br, and the highest one's 91% H.", "The structure's symmetry forbids piezoelectricity.", "The remaining notes are on the crystal's structure and ground state.", "Learned potentials relaxed some other structures of this formula and put them higher, and DFT didn't calculate them, so one may still be lower."], "on_the_method": {"known_error": "In our tests against measurements, in r²SCAN, electronic permittivities of main-group and closed-shell compounds were typically 4% too high (65 crystals), and static ones under 20 were 4% off (85, mostly measured at room temperature), but no tested crystal was molecular or hydrogen-bonded."}}, "run_times": {"this_property": ["r²SCAN+rVV10 finite-difference Γ-point phonons with their ground state (13 atoms, 96 k-points): 67 s on 16 vCPUs (AMD EPYC).", "r²SCAN DFPT permittivity and Born charges with their ground state (13 atoms, 96 k-points, further k-points of its own for the field's response): 16 s on 16 vCPUs (AMD EPYC).", "Together these used 22 vCPU-minutes."]}}